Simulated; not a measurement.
{"formula": "Sr3MgPtO6", "space_group": "R-3c", "property": "surface energy and band edges", "of": {"face": "(1 0 -1 1)", "terminations": ["Sr, with O at 0.14 Å beneath it as cut", "O, with SrMg at 0.25 Å beneath it as cut"]}, "method": {"name": "r²SCAN on a slab, with HSE06 for the band edges that are marked so", "program": "dft", "known_error": "In our tests on ten faces, ionisation energies were on average 0.4 eV off in HSE06 and 0.8 in r²SCAN, and up to 1.1 and 1.7 too low (MgO), and seven faces' affinities 0.3 and 0.4 eV off on average, and up to 0.9 and 1.2; the surface energy is untested."}, "notes": ["The band edges are the crystal's own, and leave out the face's states in the gap, which either side may hold.", "The cut breaks 22.4 Sr–O (2.47 to 2.72 Å), 4.5 Mg–O (2.16 Å) and 2.2 Pt–O (2.03 Å) bonds per nm², for the two new faces together.", "The slab's two sides differ, so its energy and stress are their means, and any pair of numbers is in the order of the terminations.", "The slab is bare and stoichiometric. A learned potential (PET-OMat) chose its cut and starting positions, from which r²SCAN relaxed it, with its middle held. A reconstruction may have been missed.", "The values leave out spin–orbit coupling.", "The remaining notes are on the crystal's structure and ground state.", "In our tests on compounds of Rh, Ir, Pd, Pt or Au with oxygen or a halogen, the gap in r²SCAN was typically 30 to 50% narrower than HSE06's, which may itself be too wide."], "values": {"mean_surface_energy_J_per_m2": 1.38, "ionisation_energy_eV": [3.99, 4.05], "electron_affinity_eV": [0.83, 0.89], "ionisation_energy_hse06_eV": [4.76, 4.83], "electron_affinity_hse06_eV": [0.27, 0.34], "filled_surface_states_above_valence_top_eV": 0.49, "empty_surface_states_below_conduction_bottom_eV": 1.69, "mean_tensile_surface_stress_averaged_over_directions_N_per_m": 0.7, "outer_atoms_move_out_from_slab_middle_A": [{"Sr": -0.22}, {"O": -0.04}]}, "structure": {"cell": {"a": 9.637, "c": 11.114}, "sites": [["Sr", "18e", 0.3655, 0, 0.25], ["Mg", "6a", 0, 0, 0.25], ["Pt", "6b", 0, 0, 0], ["O", "36f", 0.0211, 0.1724, 0.3841]], "relaxed_in": "r²SCAN", "starting_structure": "a measured one from the Crystallography Open Database", "slab": {"atoms": 66, "thickness_A": 20.0, "surface_cell": {"a": 6.68, "b": 6.68, "gamma": 92.2}}}, "ground_state": {"method": "r²SCAN", "program": "dft", "energy_above_hull_meV_per_atom": 0, "magnetic_order": "none"}, "run_times": {"this_property": ["The learned potential PET-OMat, first guess at the structure, which DFT may not use (22 atoms): 13 s on 4 vCPUs (AMD EPYC).", "The learned potential PET-OMat, screening and relaxations of candidate slabs, 3 runs (at most 128 atoms): from 58 s (1 face) to 8.1 min (12 faces) on 16 vCPUs, summing to 12 min.", "r²SCAN relaxation in a fixed cell, 8 runs (cell with vacuum): from 26 s (66 atoms, 6 k-points, 5 steps) to 2.5 min (110 atoms, 12 k-points, 7 steps) on 16 vCPUs (AMD EPYC), summing to 8.0 min.", "r²SCAN single point, 13 runs (cell with vacuum): from 13 s (66 atoms, 4 k-points) to 88 s (110 atoms, 15 k-points) on 16 vCPUs (AMD EPYC), summing to 7.3 min.", "r²SCAN single point, 5 runs: from 12 s (22 atoms, 36 k-points) to 36 s (22 atoms, 120 k-points) on 4 vCPUs (AMD EPYC), summing to 2.2 min.", "r²SCAN single point with band energies, 4 runs (cell with vacuum): from 90 s (66 atoms, 9 k-points, bands at 20 k-points) to 2.6 min (110 atoms, 15 k-points, bands at 14 k-points) on 16 vCPUs (AMD EPYC), summing to 7.9 min.", "r²SCAN single point with band energies (22 atoms, 3×3×3 k-mesh, bands at 1 k-point): 8 s on 4 vCPUs (AMD EPYC).", "HSE06 single point with band energies (22 atoms, 3×3×3 k-mesh, bands at 3 k-points): 19 s on 16 vCPUs (AMD EPYC).", "HSE06 single point, 4 runs (cell with vacuum): from 52 s (44 atoms, 4 k-points) to 2.6 min (66 atoms, 6 k-points) on 16 vCPUs (AMD EPYC), summing to 6.4 min.", "Together these used 11 vCPU-hours.", "These runs were for 4 cuts of its faces together."]}}